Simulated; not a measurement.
{"formula": "Ni3S2", "space_group": "R32", "property": "relaxed structure and ground state", "method": {"name": "optB88-vdW", "program": "VASP 6.6.1", "in_general": "The crystal is relaxed with density functional theory in VASP, a plane-wave PAW code, using optB88-vdW, a nonlocal van der Waals functional, with spin. DFT starts from a learned potential's guess (PET-MAD or PET-OMat) where that lies near the starting structure, and from the starting structure too where the guess goes far. A few collinear magnetic orders are tried wherever a moment survives, and the relaxation keeps the starting symmetry unless such an order lowers it. All this is at 0 K, for perfectly ordered crystals, without zero-point energy, spin–orbit coupling or a Hubbard U. VASP gives the energies, forces and stresses, and our own optimiser moves the atoms and the cell, with the stress corrected for the finite cutoff."}, "values": {"volume_Å3_per_atom": 13.55, "density_g_per_cm3": 5.89, "formation_energy_eV_per_atom": -0.405, "band_gap_eV": 0.0, "magnetic_order": "none"}, "structure": {"cell": {"a": 5.744, "c": 7.112}, "sites": [["Ni", "9d", 0.745, 0, 0], ["S", "6c", 0, 0, 0.2476]], "relaxed_in": "optB88-vdW", "starting_structure": "a measured one from the Crystallography Open Database", "before_relaxation": {"space_group": "R32", "cell": {"a": 5.746, "c": 7.135}, "sites": [["Ni", "9d", 0.747, 0, 0], ["S", "6c", 0, 0, 0.245]]}}, "measured": ["Measured at an unlisted temperature: a = 5.746 Å and c = 7.135 Å (Fleet, American Mineralogist 62, 341, 1977; COD 9000564). The relaxed volume is 0.4% smaller. In the measured cell, the relaxed fractional coordinates put every atom within 0.02 Å of its measured place."], "notes_on_the_results": {"notes": ["Relaxed Ni₃S₂: space group R32, 5 atoms in the primitive cell, 13.55 Å³ per atom, 5.89 g/cm³", "Neighbours: Ni has 4 S (2 at 2.26 and 2 at 2.29 Å) and 4 Ni (2 at 2.50 and 2 at 2.54 Å) [NiS₄ tetrahedron, angles 100 to 127°]. S has 6 Ni (3 at 2.26 and 3 at 2.29 Å).", "Formation energy: −0.405 eV per atom, from ferromagnetic fcc Ni (space group Fm-3m) and orthorhombic S₈ (space group Fddd).", "Magnetism: no moments. No lower state came from starting with parallel spins.", "Band gap (optB88-vdW): none, so it is a metal. The density of states at the Fermi level, averaged over about 0.1 eV, is 0.43 per eV per atom."]}, "run_times": {"this_calculation": ["The learned potential PET-OMat, first guess at the structure, which DFT may not use (5 atoms): 16 s on 4 vCPUs (Intel Xeon).", "VASP, optB88-vdW single point, 5 runs (5 atoms): from 29 s (80 k-points, spin-polarised, light settings) to 60 s (500 k-points, spin-polarised, light settings) on 16 vCPUs, summing to 3.9 min.", "The learned potential PET-OMat, finite-difference Hessian to precondition DFT's relaxation (5 atoms): 10 s on 4 vCPUs (Intel Xeon).", "VASP, optB88-vdW relaxation (5 atoms, 320 k-points, 3 steps): 61 s on 16 vCPUs (Intel Xeon).", "VASP, optB88-vdW single point with band energies (5 atoms, 686 k-points, bands at 182 k-points): 60 s on 16 vCPUs (AMD EPYC).", "Together these used 96 vCPU-minutes."]}}